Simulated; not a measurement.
{"property": "core-level binding energies and their shifts (XPS)", "surface": "hydroxylated α-Al₂O₃(0001), with 5.1 terminal OH and 5.1 bridging OH per nm²", "species": "What this step leaves on the surface.", "step": "First ligand exchange, on hydroxylated α-Al₂O₃(0001), with 5.1 terminal OH and 5.1 bridging OH per nm²: Hf(NEtMe)₄ binds at O–H and loses NEtMe as HNEtMe", "equation": "O–H* + Hf(NEtMe)₄ → O–Hf(NEtMe)₃* + HNEtMe", "notation": "A star marks what is bound to the surface. NEtMe is ethylmethylamido.", "molecules": ["Hf(NEtMe)₄, tetrakis(ethylmethylamido)hafnium (TEMAH)", "HNEtMe, ethylmethylamine"], "structure_from": "r²SCAN+rVV10 in our DFT code relaxed it, after a search with a learned potential. In that functional the step's energy is -1.53 eV, where a negative one is downhill. That doesn't show that the step occurs, and the product may have lower forms.", "series": ["Core levels after a step on several surfaces: Hf(NEtMe)₄ binds at X–H and loses NEtMe as HNEtMe, changing the surface", "Core levels after a step on hydroxylated α-Al₂O₃(0001), with 5.1 terminal OH and 5.1 bridging OH per nm²: HfL₄ binds at O–H and loses L as HL, changing the ligand L"], "slab": "The slab was cut from the bulk crystal, with 4 Al–O₃–Al layers, of which the lowest is held. Water was split on it, at places that were sought with the learned potential PET-MAD and ranked in r²SCAN+rVV10. Its back has the same ending, which is held too. Here its cell has 98 O, 56 Al, 51 H, Hf, 9 C and 3 N in all, on 1.37 nm², which makes 0.73 of the added species per nm².", "definition": "A binding energy is the energy that takes one electron out of that atom's core shell, with the other electrons relaxed and the nuclei held, as in the main line of an X-ray photoelectron spectrum (XPS). It counts from the clean face's vacuum level, with the substrate's own lines held where they are on the clean face, as spectra are aligned in practice. A measured spectrum counts from the sample's Fermi level, and so lies several eV lower, so it's the distances between the lines here, the substrate's included, that compare with one. A shift is this line less the other, so that a positive one is a higher binding energy. Its initial-state part is the change in the depth of the shell's Kohn–Sham level without a hole, and its final-state part is the rest, which is negative where the hole is better screened. Satellites, multiplets and vibrations are left out.", "method": "Plane-wave PAW DFT in VASP 6.6.1, in r²SCAN, HSE06 and PBEsol, all on that one structure, with a cutoff of 450 eV, real-space projectors, Gaussian smearing of 0.05 eV, the Γ point, and the Coulomb kernel cut off across the vacuum. The PAW files are O, Al_GW, H, Hf_sv_GW, C and N_GW. Each energy is the difference of two self-consistent total energies, with and without the hole (ΔSCF). The hole is spherical and has no spin, and the rest of the core is frozen. The runs have no spin. The electron leaves the slab. Our own classical correction turns the thin slab, with a hole in every cell, into a thick solid with one hole. It treats the hole as a charge in a layered dielectric (after Komsa and Pasquarello, Phys. Rev. Lett. 110, 095505, 2013), whose permittivity is the slab's own answer to a field in r²SCAN. With a hole the bands' fillings are held, with few or no empty bands, so VASP's warnings of too few bands and of their order are expected. The energy is minimised until a step gains under 3 meV, or for at most 16 steps (twice, if those still gain over 30), in PBEsol from the ground state's orbitals, and then in each other functional from the last one's. That aims at the state which grows out of the ground state, though where the hole pulls an empty level down, electrons can drift into it. Charges are Bader's, from critic2, and count the hole's own. They're only a rough guide to a shift, since a hole makes its atom's basin swell, and the border between two atoms of one element moves easily. So a species' gain of Bader electrons overstates what the hole draws from the slab, most of all where its atom is bonded to the surface. A bond here is a distance within about 0.4 Å of the sum of two covalent radii.", "scale": "The calculation gives only differences, so each functional is made to match one measured line of each element, which no shift depends on: Hf 4f7/2 at 14.2 eV from the Fermi level in hafnium (as given by the X-Ray Data Booklet), with HSE06 made to match r²SCAN on HfCl4 gas instead; N 1s at 405.52 eV in NH3 gas (as given by Jana and Herbert, 2023); C 1s at 290.84 eV in CH4 gas (as given by Wang and Chong, 2025); O 1s at 539.9 eV in H2O gas (as given by Ozaki et al., 2016); Al 2p3/2 at 72.7 eV from the Fermi level in aluminium (as given by Preobrajenski et al., 2021), with HSE06 made to match r²SCAN on AlCl3 gas instead. ", "known_errors": "Our lab check was on OH, water and small molecules on oxides, half of them on TiO₂. r²SCAN missed 14 measured shifts between two lines of one element in one sample by 0.30 eV on average, or 11% of their mean size (HSE06 by 0.31 eV and PBEsol by 0.29 eV), and by 1.1 at most, and had the right sign in 14 of the 14 of 0.2 eV or more. It missed 4 distances between lines of unlike elements by 0.34 eV on average, or 0.16% (HSE06 by 0.26 eV and PBEsol by 0.53 eV), and by 0.5 at most. That met our own marks. It had no case like this one, with such a species on this sort of substrate, so these values' errors may be larger. A transition metal's own line in a compound is less sure: r²SCAN missed 6 measured shifts of Ti, Cr, Fe and Co between gases by 0.45 eV on average, or 18% (HSE06 by 0.30 eV). The scale of Hf and Al is set in a metallic crystal, and carries over to other materials less well. On such scales r²SCAN's binding energies of gases were off from measurements by -0.1 to +0.1 eV for Sn, -1.2 to -0.3 eV for Ti, -1.1 to -0.3 eV for Cr, +0.3 to +0.4 eV for Fe and +0.2 to +0.9 eV for Co (at most 0.3%), and no other element was tested. A distance between such a line and another element's has that error too, and shifts between like compounds should be surer. On the molecules by which we chose the PAW files, r²SCAN's shifts differed on average from those of all-electron PySCF, whose whole core relaxes, by 0.04 eV for Hf (2%; 3 molecules; 0.25 eV in the final-state part alone), 0.04 eV for N (1%; 8 molecules; 0.02 eV in the final-state part alone), 0.05 eV for C (1%; 10 molecules; 0.03 eV in the final-state part alone), 0.03 eV for O (2%; 8 molecules; 0.05 eV in the final-state part alone) and 0.15 eV for Al (6%; 6 molecules; 0.09 eV in the final-state part alone). In tests on a few insulators and semiconductors, a line moved by 0.03 eV on average and 0.16 at most with the holes twice as far apart, at the same coverage (21 holes, in PBEsol); by 0.03 eV on average and 0.10 at most with a thicker slab (9 holes, in PBEsol); by 0.01 eV on average and 0.08 at most with a finer k-mesh (15 holes, in PBEsol); by 0.03 eV on average and 0.13 at most with a cutoff of 600 eV and exact projectors (9 holes, in r²SCAN). Between our thin slabs of one compound, the distance of the substrate's own lines from each other varies by up to about 0.4 eV (0.7 in SrTiO₃). No shift of a surface species from a free molecule was checked against measurements, and such a one also has the error of the face's vacuum level. The lines are for this coverage, and include the field of the species in the other cells. In three PBEsol tests outside metals, a quarter of the coverage moved a line by 0.14 to 0.37 eV, or 14 to 27% of the species' change to the vacuum level. A line also depends on its structure: bonds 0.02 Å shorter moved one molecule's Hf 4f by 0.22 eV.", "substrate": {"about": "Its own lines are of a hole on one atom near the clean slab's middle, which is only 6 Å under its outermost atoms, moved by their initial-state shifts to the mean of that element's atoms there.", "binding_energy_eV": {"Al 2p3/2": {"r²SCAN": 79.81, "HSE06": 79.76, "PBEsol": 79.46}, "O 1s": {"r²SCAN": 536.52, "HSE06": 536.49, "PBEsol": 536.51}}, "electronic_permittivity_in_the_slab's_middle_in_r²SCAN": 3.1, "change_of_the_vacuum_level_from_the_clean_face's_in_r²SCAN_eV": -0.07}, "lines": [{"line": "Hf 4f7/2", "atom": "Hf1", "which_is": "Hf in C9H24HfN3, bonded to 3 N, and to O of the surface", "atoms_like_it_with_itself": 1, "bond_lengths_ang": {"N": [2.02, 2.02, 2.05], "surface O": [1.95]}, "height_over_the_clean_face's_outermost_heavy_atom_ang": 1.9, "binding_energy_eV": {"r²SCAN": 19.94, "HSE06": 19.92, "PBEsol": 19.6}, "shifts": [{"from": "free Hf(NEtMe)4's Hf bonded to 4 N", "eV": {"r²SCAN": -0.2, "HSE06": -0.2, "PBEsol": -0.26}, "initial-state_part_in_r²SCAN_eV": 0.24, "final-state_part_in_r²SCAN_eV": -0.44}], "in_r²SCAN": {"bader_charge_without_and_with_the_hole_e": [2.37, 2.4], "species'_gain_of_bader_electrons_with_the_hole": 0.19, "correction_for_the_hole's_images_already_included_eV": 2.91}}, {"line": "N 1s", "atom": "N2", "which_is": "N in C9H24HfN3, bonded to 2 C and Hf", "atoms_like_it_with_itself": 3, "bond_lengths_ang": {"C": [1.45, 1.46], "Hf": [2.02]}, "height_over_the_clean_face's_outermost_heavy_atom_ang": 2.4, "binding_energy_eV": {"r²SCAN": 402.45, "HSE06": 402.49, "PBEsol": 402.57}, "shifts": [{"from": "free Hf(NEtMe)4's N bonded to 2 C and Hf", "eV": {"r²SCAN": -0.31, "HSE06": -0.32, "PBEsol": -0.37}, "initial-state_part_in_r²SCAN_eV": 0.23, "final-state_part_in_r²SCAN_eV": -0.54}], "in_r²SCAN": {"bader_charge_without_and_with_the_hole_e": [-1.3, -1.21], "species'_gain_of_bader_electrons_with_the_hole": 0.1, "range_of_the_like_atoms'_initial-state_shifts_from_this_one_eV": [-0.16, 0.06], "correction_for_the_hole's_images_already_included_eV": 2.93}}, {"line": "C 1s", "atom": "C3", "which_is": "C in C9H24HfN3, bonded to 3 H and N", "atoms_like_it_with_itself": 3, "bond_lengths_ang": {"H": [1.09, 1.1, 1.1], "N": [1.45]}, "height_over_the_clean_face's_outermost_heavy_atom_ang": 2.8, "binding_energy_eV": {"r²SCAN": 290.36, "HSE06": 290.39, "PBEsol": 290.28}, "shifts": [{"from": "free Hf(NEtMe)4's C bonded to 3 H and N (the mean of 4 such atoms, at 290.79 eV in r²SCAN, which lie from 290.73 to 290.92)", "eV": {"r²SCAN": -0.43, "HSE06": -0.43, "PBEsol": -0.48}, "initial-state_part_in_r²SCAN_eV": 0.06, "final-state_part_in_r²SCAN_eV": -0.49}], "in_r²SCAN": {"bader_charge_without_and_with_the_hole_e": [0.4, -0.73], "species'_gain_of_bader_electrons_with_the_hole": 0.08, "range_of_the_like_atoms'_initial-state_shifts_from_this_one_eV": [-0.11, 0.31], "correction_for_the_hole's_images_already_included_eV": 2.96}}, {"line": "C 1s", "atom": "C4", "which_is": "C in C9H24HfN3, bonded to 2 H, N and C", "atoms_like_it_with_itself": 3, "bond_lengths_ang": {"H": [1.1, 1.1], "N": [1.45], "C": [1.52]}, "height_over_the_clean_face's_outermost_heavy_atom_ang": 3.3, "binding_energy_eV": {"r²SCAN": 290.43, "HSE06": 290.47, "PBEsol": 290.39}, "shifts": [{"from": "free Hf(NEtMe)4's C bonded to 2 H, N and C", "eV": {"r²SCAN": -0.39, "HSE06": -0.39, "PBEsol": -0.44}, "initial-state_part_in_r²SCAN_eV": 0.16, "final-state_part_in_r²SCAN_eV": -0.55}], "in_r²SCAN": {"bader_charge_without_and_with_the_hole_e": [0.41, -0.71], "species'_gain_of_bader_electrons_with_the_hole": 0.09, "range_of_the_like_atoms'_initial-state_shifts_from_this_one_eV": [-0.09, 0.16], "correction_for_the_hole's_images_already_included_eV": 3.01}}, {"line": "C 1s", "atom": "C5", "which_is": "C in C9H24HfN3, bonded to 3 H and C", "atoms_like_it_with_itself": 3, "bond_lengths_ang": {"H": [1.09, 1.09, 1.09], "C": [1.52]}, "height_over_the_clean_face's_outermost_heavy_atom_ang": 3.7, "binding_energy_eV": {"r²SCAN": 289.69, "HSE06": 289.71, "PBEsol": 289.64}, "shifts": [{"from": "free Hf(NEtMe)4's C bonded to 3 H and C", "eV": {"r²SCAN": -0.41, "HSE06": -0.4, "PBEsol": -0.46}, "initial-state_part_in_r²SCAN_eV": 0.1, "final-state_part_in_r²SCAN_eV": -0.51}], "in_r²SCAN": {"bader_charge_without_and_with_the_hole_e": [0.03, -1.1], "species'_gain_of_bader_electrons_with_the_hole": 0.08, "range_of_the_like_atoms'_initial-state_shifts_from_this_one_eV": [-0.08, 0.01], "correction_for_the_hole's_images_already_included_eV": 3.06}}, {"line": "O 1s", "atom": "O6", "which_is": "surface O bonded to Al, and to Hf of the species", "atoms_like_it_with_itself": 1, "bond_lengths_ang": {"Al": [1.68], "species Hf": [1.95]}, "height_over_the_clean_face's_outermost_heavy_atom_ang": 0.0, "binding_energy_eV": {"r²SCAN": 534.97, "HSE06": 534.94, "PBEsol": 535.0}, "shifts": [{"from": "the substrate's own line", "eV": {"r²SCAN": -1.55, "HSE06": -1.54, "PBEsol": -1.51}, "initial-state_part_in_r²SCAN_eV": -1.19, "final-state_part_in_r²SCAN_eV": -0.36}], "in_r²SCAN": {"bader_charge_without_and_with_the_hole_e": [-1.47, -0.83], "correction_for_the_hole's_images_already_included_eV": 2.77}}], "agreement_of_the_functionals": {"shifts_whose_sign_they_agree_on": 6, "shifts_whose_sign_they_disagree_on": 0, "their_mean_span": "0.06 eV, or 10% of the shifts' mean size"}, "clean_face's_top_atoms'_binding_energies_in_r²SCAN_eV": ["O bonded to H and Al, 0.0 Å deep: 537.04", "O bonded to H and 3 Al, 2.2 Å deep: 539.09", "O bonded to 3 Al, 2.4 Å deep: 536.26"], "structure": {"about": "In Å, with z along the outward normal. The atoms with lines are numbered, and the rest of the species and the slab's nearest atoms follow.", "cell_ang": [[12.576, 0.0, 0.0], [-6.288, 10.891, 0.0], [0.0, 0.0, 27.0]], "atoms": ["Hf1 0.00 0.00 0.00", "N2 1.65 1.07 0.48", "C3 1.88 2.42 0.95", "C4 -2.80 1.04 1.37", "C5 -3.08 -0.37 1.85", "O6 0.08 -0.26 -1.93", "C 2.05 -3.30 1.32", "C 1.04 -2.32 1.90", "N 0.10 -1.79 0.94", "C -0.83 -2.77 0.40", "H 2.60 -2.85 0.49", "H 1.56 -4.20 0.93", "H 2.77 -3.61 2.08", "H 0.49 -2.81 2.72", "H 1.57 -1.48 2.35", "H -0.33 -3.56 -0.17", "H -1.55 -2.29 -0.28", "H -1.43 -3.24 1.20", "C 3.98 0.23 0.89", "C 2.82 0.42 -0.09", "H 3.66 -0.34 1.76", "H 4.38 1.18 1.23", "H 4.78 -0.32 0.39", "H 3.18 0.97 -0.97", "H 2.53 -0.57 -0.47", "H 0.94 2.88 1.25", "H 2.34 3.05 0.17", "H 2.54 2.45 1.82", "N -1.67 1.09 0.46", "C -1.53 2.40 -0.17", "H -3.91 -0.37 2.56", "H -2.20 -0.79 2.34", "H -3.35 -1.02 1.01", "H -2.62 1.70 2.23", "H -3.70 1.45 0.87", "H -1.33 3.20 0.56", "H -2.42 2.68 -0.75", "H -0.68 2.39 -0.87", "Al 0.35 -0.21 -3.59", "H 0.10 4.32 -1.28", "H 4.52 2.66 -1.29", "H -3.62 0.86 -1.33", "H -2.92 -3.86 -1.32", "H -1.50 -1.42 -3.37", "O -4.19 1.40 -1.89", "H 1.71 -5.34 -1.31", "O -3.32 -3.21 -1.89", "O 1.23 -4.75 -1.89", "O 4.07 3.24 -1.91", "O 4.80 -1.68 -1.89", "H -2.45 3.27 -3.34", "H 5.24 -2.32 -1.33", "O -0.38 4.84 -1.92", "O -1.00 -1.32 -4.20", "H 2.02 1.73 -3.37", "O 0.05 1.36 -4.32", "O 1.82 -0.84 -4.29", "O 2.63 1.81 -4.12", "Al 3.99 2.94 -3.59", "Al -0.50 4.51 -3.59", "O -1.85 3.36 -4.10", "Al -4.11 1.35 -3.59"]}, "run_times": ["the ground state of a slab in VASP, in PBEsol and then r²SCAN and then HSE06, with its answer to a field (218 atoms): 3,821 s on 16 vCPUs (Intel Xeon).", "a core hole of a slab in VASP, in PBEsol and then r²SCAN and then HSE06, 6 runs (218 atoms): 1,998 to 3,212 s each on 16 vCPUs (AMD EPYC, Intel Xeon)."]}